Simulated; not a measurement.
{"formula": "AuOF", "space_group": "R-3", "property": "point defect", "of": {"defect": "interstitial Li"}, "method": {"name": "HSE06 supercell at one k-point, with the atoms held where r²SCAN left them after a search in PBEsol, and corrected for its size", "program": "VASP 6.6.1, with our DFT code for the band gap and the permittivities, and pydefect 0.10.1 for the correction"}, "notes": ["Charges from +1 to −1 were calculated, in a supercell of 72 atoms whose images lie 11.3 Å apart. There, at one mean-value k-point, away from Γ, VASP relaxed seven defect structures with PBEsol, and then, with r²SCAN, the best at each charge that the defect held. A relaxation stops, often at its first step in the second functional, once it is predicted to gain under 4 meV more in the first or 8 meV in the second, and that gain is counted. One that runs out of steps may have up to 50 meV left. The size correction (after Kumagai and Oba) uses a static permittivity of 4.9 to 5.1 by axis.", "Only its likeliest places were calculated, so a lower one may have been missed. Only the nearest neighbours are listed, so longer bonds may be left out.", "The remaining notes are on the crystal's structure and ground state.", "In our tests on compounds of Rh, Ir, Pd, Pt or Au with oxygen or a halogen, the gap in r²SCAN was typically 30 to 50% narrower than HSE06's, which may itself be too wide."], "caution": "Some of these results are doubtful; see the notes after them.", "values": {"host_band_gap_eV": 3.23, "stable_charges": [1, 0], "further_charges_may_be_stable": true, "transition_levels": [{"charges": "+1/0", "above_valence_band_eV": 2.48, "below_conduction_band_eV": 0.74}]}, "structure": {"cell": {"a": 13.35, "c": 6.239}, "sites": [["Au", "18f", 0.0537, 0.4658, 0.1795], ["O", "18f", 0.0054, 0.5837, 0.1201], ["F", "18f", 0.0725, 0.2136, 0.7899]], "relaxed_in": "r²SCAN", "starting_structure": "a guess, made by putting other elements into another crystal's structure, and relaxing or resizing it with learned potentials"}, "ground_state": {"method": "r²SCAN", "program": "our DFT code", "energy_above_hull_meV_per_atom": 0, "magnetic_order": "none"}, "notes_on_the_results": {"notes": ["VASP then ran HSE06 on two of the defect's structures and on the perfect cell, with the atoms held. Those are the states that were stable in r²SCAN or might become so, and the hybrid hasn't tested any other charge. The valence-band top is the perfect cell's highest level, moved by r²SCAN's step from its k-point to the true top, and the gap of 3.2 eV is HSE06's by our DFT code. These values leave out spin–orbit coupling, which narrows the ground state's gap by 0.03 eV.", "As the Fermi level rises through the gap, the defect's charge goes from +1 to 0. (+1/0) lies 2.48 eV above the valence-band top and 0.74 eV below the conduction-band bottom. No negative state was found to be stable in the gap (but no starting structure put a second electron into the first one's distortion).", "Counting from the valence-band top, the study from r²SCAN's energies, in the same gap, has (+1/0) at 2.32 eV. That study's energy at a charge of 0 isn't plain r²SCAN's, whose self-interaction tends to spread a carrier. The trapped electron's energy is taken from its orbital, as calculated in the same structure without that carrier. Not all of that study's levels are settled.", "At a charge of +1, it has 3 F at 1.91 to 1.98 Å. At a charge of 0, with one unpaired electron and 53% of the atoms' spin on one Au, it has 3 F at 1.83 to 1.93 Å.", "With self-interaction taken out, the study in r²SCAN traps an electron 0.91 eV from the conduction-band bottom, at a charge of 0. Methods can differ by half an eV or more on such a carrier, even on one structure.", "HSE06 often makes so wide a gap too narrow, by a few tenths of an eV or, in the widest, by over 2 eV, so levels may lie further from one edge or both than is given, and one just inside the true gap may be missed."], "on_the_method": {"known_error": "This sort of defect wasn't checked systematically, but donors' levels deeper than 0.1 eV were 0.3 eV from measured ones on average, and anion vacancies' 0.5 eV."}}, "run_times": {"this_property": ["Our DFT code, r²SCAN single point (18 atoms, 32 k-points): 9 s on 4 vCPUs (AMD EPYC).", "Our DFT code, HSE06 single point with band energies (18 atoms, 32 k-points, bands at 2 k-points): 71 s on 16 vCPUs (AMD EPYC).", "Our DFT code, r²SCAN single point with band energies (18 atoms, 80 k-points, bands at 4 k-points): 12 s on 4 vCPUs (AMD EPYC).", "Our DFT code, r²SCAN DFPT Γ-point phonons, permittivity and Born charges with their ground state (18 atoms, 54 k-points, further k-points of its own for the field's response): 44 s on 16 vCPUs (AMD EPYC).", "pydefect, finite-size charge corrections, 16 runs: 2 to 3 s each on 4 vCPUs (AMD EPYC), summing to 39 s.", "Its runs, timed or not, include those on the perfect crystal, and the semilocal search for the defect's structures."]}}